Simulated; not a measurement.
{"formula": "Ca2Sc3S6", "space_group": "C2/m", "property": "relaxed structure and formation energy", "method": {"name": "r²SCAN", "program": "dft", "known_error": "On compounds other than oxides and halides in our tests, it missed measured formation enthalpies by 0.06 eV per atom and volumes by 1.6% on average. Its competing phases and elements may have used one too. Put on one zero, their energies agreed within 0.13 meV per atom in nine of ten, but about one magnetic run in fifty ended in another state."}, "notes": ["A learned potential took the relaxation's first steps, and DFT finished it. No distortion of lower symmetry was looked for, except any that an order of spins or orbitals brings, so the crystal may be unstable against one.", "The hull is built from a list of measured and predicted phases of these elements, in the same method. Most of those were relaxed by a learned potential and then loosely by DFT, which in a few left the potential's cell as it was.", "In our tests the cohesive energies of 22 transition metals missed by 0.4 eV per atom on average, and a compound carries its elements' errors in proportion.", "The states at the Fermi level are averaged over about 0.1 eV.", "A label such as Sc1 counts that element's sites, in the structure's order.", "The formation energy is relative to fcc Ca, hcp Sc (ferromagnetic in r²SCAN, unlike the real metal; the moments lower that metal by about 40 meV per Sc atom) and orthorhombic S₈.", "Our list of phases has no other structure of this formula, so none was compared."], "structure": {"cell": {"a": 6.497, "b": 11.248, "c": 6.809, "beta": 108.51}, "sites": [["Ca", "4g", 0, 0.167, 0], ["Sc", "2c", 0, 0, 0.5], ["Sc", "4h", 0, 0.3346, 0.5], ["S", "4i", 0.256, 0, 0.2739], ["S", "8j", 0.2406, 0.1677, 0.7255]], "relaxed_in": "r²SCAN", "before_relaxation": {"source": "a guess, made by putting other elements into another crystal's structure, and relaxing or resizing it with learned potentials", "space_group": "C2/m", "cell": {"a": 6.532, "b": 11.301, "c": 6.816, "beta": 108.63}, "sites": [["Ca", "4g", 0, 0.1666, 0], ["Sc", "2c", 0, 0, 0.5], ["Sc", "4h", 0, 0.334, 0.5], ["S", "4i", 0.2559, 0, 0.2758], ["S", "8j", 0.2406, 0.1679, 0.7253]]}}, "values": {"formation_energy_eV_per_atom": -2.296, "energy_above_hull_meV_per_atom": 10, "cohesive_energy_eV_per_atom": 5.38, "band_gap_eV": 0.0, "states_at_fermi_level_per_eV_per_atom": 0.3, "unenhanced_sommerfeld_coefficient_mJ_per_K2_per_mol_of_atoms": 0.7, "density_g_per_cm3": 2.87, "volume_Å3_per_atom": 21.45, "magnetic_order": "none", "dimensions_of_bonding": 3, "is_polar": false, "nearest_neighbours_Å": {"Sc–S": 2.6, "Ca–S": 2.79}, "neighbours": {"Ca": "6 S at 2.79 Å [CaS₆ octahedron, angles 84 to 96°]", "Sc1": "6 S (2 at 2.60 and 4 at 2.61 Å) [ScS₆ octahedron]", "Sc2": "6 S (4 at 2.61 and 2 at 2.62 Å) [ScS₆ octahedron]", "S1": "3 Sc (1 at 2.60 and 2 at 2.61 Å) and 2 Ca at 2.79 Å", "S2": "3 Sc (2 at 2.61 and 1 at 2.62 Å) and 2 Ca at 2.79 Å"}, "shortest_distances_of_other_pairs_Å": {"Sc–Sc": 3.72, "Ca–Ca": 3.75, "Ca–Sc": 3.89}, "lowest_mixture_of_other_formulas": [{"formula": "Sc3S4", "space_group": "C2/m", "share_of_atoms": 0.636, "formation_energy_eV_per_atom": -2.217, "structure_is_by_analogy": true}, {"formula": "CaS", "space_group": "Fm-3m", "share_of_atoms": 0.364, "formation_energy_eV_per_atom": -2.461, "structure_is_from": "the Materials Project"}], "energy_above_that_mixture_meV_per_atom": 10}, "notes_on_the_results": {"notes": ["Through its 6 S, Ca shares edges with 3 Ca and 6 Sc, and corners with 6 Sc. Through its 6 S, each Sc shares edges with 4 Ca and 6 Sc, and corners with 4 Ca.", "The relaxed crystal is itself among the listed phases, one built by analogy with a form of Y₂Sc₃S₆.", "No lower state came from starting with parallel spins."]}, "run_times": {"relaxation_and_ground_state": ["The learned potential PET-MAD, first guess at the structure, which DFT may not use (11 atoms): 10 s on 4 vCPUs (Intel Xeon).", "r²SCAN single point, 2 runs (11 atoms): 13 s (160 k-points, light settings) and 15 s (36 k-points, spin-polarised) on 4 vCPUs (AMD EPYC).", "r²SCAN single point, 3 runs (11 atoms): from 9 s (160 k-points, spin-polarised, light settings) to 10 s (448 k-points) on 16 vCPUs (AMD EPYC), summing to 28 s.", "r²SCAN relaxation (11 atoms, 180 k-points, 5 steps): 12 s on 16 vCPUs (AMD EPYC).", "r²SCAN single point with band energies (11 atoms, 192 k-points, bands at 272 k-points): 18 s on 16 vCPUs (AMD EPYC).", "Together these used 18 vCPU-minutes."]}}